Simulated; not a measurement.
{"formula": "SnO2", "space_group": "Pbcn", "property": "Bader charges", "method": {"name": "r²SCAN, with Bader's analysis of the density", "program": "our DFT code", "known_error": "In our tests on over 100 crystals, our DFT code's and VASP's mean charges of an element differed by 0.01 e in the median, and by about 0.3 e at most, in perchlorates, where our DFT code's match a calculation with all the electrons."}, "notes": ["A Bader charge is not an oxidation state: in a salt it's usually smaller, and in an alloy it also counts how the atoms share the space.", "Our own script averages the atoms' charges, and gives any maximum of the density on a bond between two like atoms of a non-metal or metalloid to those atoms.", "The values leave out spin–orbit coupling.", "The remaining notes are on the crystal's structure and ground state.", "A real form can lie above another if it is made at high pressure or temperature. DFT can also misrank two forms, as r²SCAN puts rutile above anatase, and hcp Co above bcc.", "The gap of an oxide of Zn, Cd, In or tetravalent Sn in r²SCAN is often half the real one."], "structure": {"cell": {"a": 4.721, "b": 5.758, "c": 15.903}, "sites": [["Sn", "4c", 0, 0.0297, 0.25], ["Sn", "8d", 0.0028, 0.3476, 0.084], ["O", "8d", 0.2082, 0.3745, 0.5294], ["O", "8d", 0.2128, 0.0719, 0.3622], ["O", "8d", 0.2271, 0.3035, 0.1949]], "relaxed_in": "r²SCAN", "starting_structure": "a calculated one from the Materials Project"}, "values": {"mean_charges_e": {"Sn": 2.62, "O": -1.31}, "mean_basin_volumes_Å3": {"Sn": 9.9, "O": 13.1}}, "ground_state": {"method": "r²SCAN", "program": "our DFT code", "energy_above_hull_meV_per_atom": 11, "magnetic_order": "none"}, "notes_on_the_results": {"notes": ["The remaining notes are on the crystal's structure and ground state.", "The crystal lies 11 meV per atom above another structure of this formula, one from the Materials Project in space group P4_2/mnm."]}, "run_times": {"this_property": ["Our DFT code, r²SCAN single point with Bader charges (36 atoms, 100 k-points): 23 s on 16 vCPUs (AMD EPYC)."]}}